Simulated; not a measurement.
{"formula": "Co3NiAl4", "space_group": "P4/mmm", "property": "magnetic moments under pressure", "method": {"name": "r²SCAN, from cells of slightly less and more volume with the shape and atoms relaxed, at 0 K", "program": "dft", "known_error": "In our tests of r²SCAN on three strongly magnetic metals, the net moment's fall with pressure was within 12% of the measured one in two of them, but three times too small in YFe₂, and in 29 crystals whose d ln m/d ln V was 1 or more, another meta-GGA found no magnetic order in half, and typically differed by a factor of two in the rest."}, "notes": ["The remaining notes are on the crystal's structure and ground state.", "r²SCAN puts the magnetic metals Cr, Fe and Co too low in energy beside many of their compounds, so one that has been made can seem unstable, most of all where that element is among its competing phases.", "r²SCAN can give a metal moments that are too large, or that the real one lacks, and can choose the wrong order."], "caution": "The crystal's structure or ground state is in some doubt; see the notes after the results.", "values": {"log_moment_slope_with_log_volume": 2.83, "hydrostatic_bulk_modulus_GPa": 177}, "structure": {"cell": {"a": 2.846, "c": 11.359}, "sites": [["Co", "1a", 0, 0, 0], ["Co", "2g", 0, 0, 0.2507], ["Ni", "1b", 0, 0, 0.5], ["Al", "2h", 0.5, 0.5, 0.1243], ["Al", "2h", 0.5, 0.5, 0.3725]], "relaxed_in": "r²SCAN", "starting_structure": "a calculated one from the Alexandria database"}, "ground_state": {"method": "r²SCAN", "program": "dft", "energy_above_hull_meV_per_atom": 5, "magnetic_order": "antiferromagnetic"}, "notes_on_the_results": {"notes": ["With 2% less and more volume (steps of 0.02 in ln V), and the shape and atoms relaxed, in the same magnetic order, the pressure changes by +3.70 and −3.38 GPa, which is a bulk modulus of 177 GPa. Each 1% of volume changes a by 0.33% and c by 0.35%.", "The integral of the spin density's size, which is 0.33 μB per atom, changes by −5.58% when squeezed and by +5.74% when stretched, so d ln m/d ln V is 2.83.", "The remaining notes are on the crystal's structure and ground state.", "In its magnetic order, a distortion strains the crystal by up to 1.2%, which is averaged out in the structure that is given."]}, "run_times": {"this_property": ["r²SCAN relaxation in a fixed cell, 8 runs (16 atoms, 504 k-points, spin-polarised): from 21 s (1 step) to 29 s (2 steps) on 16 vCPUs (AMD EPYC), summing to 3.5 min."]}}